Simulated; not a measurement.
{"formula": "CsSCN", "space_group": "Pnma", "property": "point defect", "of": {"defect": "O on N's site"}, "method": {"name": "r²SCAN+rVV10 supercell at one k-point, searched from several starting structures in PBEsol, corrected for its size, and set against HSE06's band edges", "program": "VASP 6.6.1, with our DFT code for the band edges and the permittivity, and pydefect 0.10.1 for the correction"}, "notes": ["Charges from +1 to −3 were calculated, in a supercell of 48 atoms whose images lie 10.0 Å apart. There, at one mean-value k-point, away from Γ, VASP relaxed 18 defect structures with PBEsol, and then, with r²SCAN+rVV10, the best at each charge that the defect held. A relaxation stops, often at its first step in the second functional, once it is predicted to gain under 4 meV more in the first or 8 meV in the second, and that gain is counted. One that runs out of steps may have up to 50 meV left. The size correction (after Kumagai and Oba) uses a static permittivity of 4.4 to 5.7 by axis.", "Only the nearest neighbours are listed, so longer bonds may be left out.", "The remaining notes are on the crystal's structure and ground state.", "The gap in r²SCAN+rVV10 is typically 20 to 30% too narrow, by our tests."], "caution": "Some of these results are doubtful; see the notes after them.", "values": {"stable_charges": null, "transition_levels": null, "formation_energy_with_fermi_level_at_valence_band_top_eV": null, "formation_energy_with_fermi_level_in_mid_gap_eV": null}, "structure": {"cell": {"a": 7.885, "b": 6.186, "c": 8.346}, "sites": [["Cs", "4c", 0.1768, 0.25, 0.1094], ["C", "4c", 0.1697, 0.25, 0.5605], ["N", "4c", 0.2845, 0.25, 0.4698], ["S", "4c", 0.0153, 0.25, 0.6906]], "relaxed_in": "r²SCAN+rVV10", "starting_structure": "a calculated one from the Materials Project"}, "ground_state": {"method": "r²SCAN+rVV10", "program": "our DFT code", "energy_above_hull_meV_per_atom": 9, "magnetic_order": "none"}, "notes_on_the_results": {"notes": ["The band edges are HSE06's, by our DFT code, 5.4 eV apart. Aligned by the mean electrostatic potential, HSE06's valence-band top lies 0.42 eV below r²SCAN+rVV10's, and its conduction-band bottom 0.37 eV above r²SCAN+rVV10's, whose gap is 4.67 eV with the supercell's settings. Unless it is said below, a deep level stays put while those edges move, so its depth changes by that edge's shift.", "The defect's levels aren't settled, since at a charge of −3 the whole cell rearranged. Started from the same rearrangement, the perfect supercell gains nothing that matters in PBEsol, so the rearrangement is the defect's own, and reaches too far for this cell.", "The study goes on without counting those runs of the defect, so none of the numbers below is settled. As the Fermi level rises through the gap, the defect's charge goes from +1 to 0, then −1. (+1/0) lies 2.49 eV above the valence-band top and 2.96 eV below the conduction-band bottom. (0/−1) lies 3.62 eV above the valence-band top and 1.83 eV below the conduction-band bottom. A missing state could only deepen the donor level.", "At a charge of +1, it has 1 C at 1.17 Å, where N had 1 C at 1.18 Å. At a charge of 0, with one unpaired electron and 96% of the atoms' spin on one C, one O and one S, it has 1 C at 1.23 Å, where N had 1 C at 1.18 Å. At a charge of −1, it has 1 C at 1.26 Å, where N had 1 C at 1.18 Å, and one C atom has moved 0.8 Å off its site.", "Formation energy, not settled: 1.87 eV with the Fermi level in mid-gap (−0.62 eV at the valence-band top and 0.04 eV at the conduction-band bottom), with chemical potentials, counted from the elements at 0 K, of −2.72 eV for O and −0.01 eV for N, in equilibrium with elemental C, solid Cs₂S₂ (structure by analogy), solid Cs₂S₃ from the Materials Project and solid CsCON from our own calculations. By these energies the crystal can't form from N₂ at 1000 K and 1 bar (−1.03 eV for N), so the growth that needs the least of that gas is taken, whether or not it is the best. Where the energy is below zero, the defect would form until it had moved the Fermi level.", "At a charge of +1 the defect can capture an electron from the conduction-band bottom, which frees 2.96 eV. Its luminescence isn't settled, since its levels aren't, so these numbers are only for information. The atoms then move, by 7.6 amu^½ Å in mass-weighted distance, and give 1.78 eV to phonons, so the emission peaks at 1.18 eV. Of that relaxation, 0.26 eV is the correction for the cell's size, mostly for the ions' polarisation beyond it. The motion and its forces are only those within the cell. By the forces that set off that motion, the phonons' mean energy is 59 meV, and so the Huang–Rhys factor is 30. That makes the band 0.76 eV wide at half its height in the cold, and 0.84 eV at 300 K. The two states' parabolas cross 0.19 eV up, which is the classical barrier to capture without light. Any error in HSE06's gap passes into these energies.", "At a charge of −3 at least one starting structure didn't settle, or rearranged the whole cell, and is left out.", "These further numbers aren't settled. Another state at a charge of −3 isn't counted, since the whole cell rearranged. If it is counted, then by r²SCAN+rVV10's own states, at +1, 0, −1, −2 and −3, (−1/−3) lies 0.46 eV below the conduction-band bottom."], "on_the_method": {"known_error": "Twenty donors' levels were 0.15 eV from measured ones on average, but the seven deeper than 0.1 eV were 0.4 off and the worst 1.4; formation energies were 0.5 eV off for Schottky and Frenkel pairs, nearly all in halides, and a like calculation of neutral oxygen vacancies was 0.8 eV off."}}, "run_times": {"this_property": ["Our DFT code, r²SCAN single point, 2 runs (16 atoms): 10 s (24 k-points) and 18 s (96 k-points) on 4 vCPUs (AMD EPYC).", "Our DFT code, r²SCAN single point with band energies (16 atoms, 24 k-points, bands at 36 k-points): 7 s on 16 vCPUs (AMD EPYC).", "Our DFT code, r²SCAN single point with band energies, 2 runs (16 atoms, 24 k-points): 9 s (bands at 7 k-points) and 11 s (bands at 12 k-points) on 4 vCPUs (AMD EPYC).", "Our DFT code, HSE06 single point with band energies (16 atoms, 3×3×3 k-mesh, bands at 2 k-points): 81 s on 16 vCPUs (AMD EPYC).", "Our DFT code, r²SCAN single point with band energies (16 atoms, 54 k-points, bands at 4 k-points): 15 s on 4 vCPUs (AMD EPYC).", "Our DFT code, r²SCAN DFPT Γ-point phonons, permittivity and Born charges with their ground state (16 atoms, 24 k-points, further k-points of its own for the field's response): 32 s on 16 vCPUs (AMD EPYC).", "pydefect, finite-size charge corrections, 21 runs: 2 to 3 s each on 4 vCPUs, summing to 49 s.", "Its runs, timed or not, include those on the perfect crystal, and any on an element, but not those behind its hull of competing phases."]}}